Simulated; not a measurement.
{"formula": "CoAuSe2", "space_group": "R-3m", "property": "Mössbauer parameters", "of": {"nucleus": "197Au"}, "method": {"name": "r²SCAN", "program": "dft", "known_error": "Those of linear gold(I) were 11 to 38% too small, and those of square-planar gold(III) up to 1.9 mm/s off, most of all where the measured one is near zero."}, "notes": ["Spin–orbit coupling is left out, which can move the gradients at and beside Au. In our tests it moved some heavy elements' by next to nothing, and Bi's in Bi₂Se₃ by over half."], "caution": "The crystal's structure or ground state is in some doubt; see the notes after the results.", "structure": {"cell": {"a": 3.539, "c": 21.808}, "sites": [["Co", "3a", 0, 0, 0], ["Au", "3b", 0, 0, 0.5], ["Se", "6c", 0, 0, 0.3885]], "relaxed_in": "r²SCAN", "starting_structure": "a calculated one, made by putting other elements into a structure from the Materials Project or the Crystallography Open Database and relaxing it with the learned potential PET-OMat"}, "values": {"sites": {"Au": {"isomer_shift_mm_per_s": null, "quadrupole_splitting_mm_per_s": -4.29, "Vzz_1e21_V_per_m2": -40.4, "asymmetry": 0, "Vzz_axis": "along c (towards a neighbouring Se)"}}}, "ground_state": {"method": "r²SCAN", "program": "dft", "energy_above_hull_meV_per_atom": 0, "magnetic_order": "none"}, "notes_on_the_results": {"notes": ["The parameters are for atoms at rest. Velocities are for the γ ray of 77.3 keV. The splitting has the sign of eQVzz, for the ground level's tabulated quadrupole moment Q of +547 mb (Stone, IAEA, INDC(NDS)-0833, 2021).", "At Au the isomer shift comes out as +1.83 mm/s.", "By Löwdin's projections in the DFT code, Au's d orbitals hold 9.71 electrons, and dxy + dx²−y² − (dxz + dyz)/2 − dz² is +0.21, with z along the axis of Vzz. These counts move charge from anions to cations, so they compare only between sites with like neighbours, and to about 0.03 electron. A positive imbalance makes Vzz more positive, but uneven p orbitals, which aren't counted, often outweigh it.", "The isomer shift is against a source in Pt, from the density at the nucleus by a straight line that is fitted to the measured shifts of 12 sites. It misses those by nearly a fifth of their range, so the shift isn't given as a value.", "The remaining notes are on the crystal's structure and ground state.", "The ground state's bands, in r²SCAN, touch or overlap only slightly, and that functional can close a real gap.", "Spin–orbit coupling takes the ground state's density of states at the Fermi level from 0.05 to 0.08 per eV per atom."]}, "run_times": {"this_property": ["r²SCAN single point with electric field gradients (4 atoms, 16,384 k-points): 3.2 min on 4 vCPUs (Intel Xeon).", "r²SCAN single point with electric field gradients on a coarser k-mesh as a check (4 atoms, 6,125 k-points): 82 s on 4 vCPUs (Intel Xeon).", "r²SCAN single point (4 atoms, 2,700 k-points): 23 s on 4 vCPUs (AMD EPYC).", "Together these used 20 vCPU-minutes."]}}